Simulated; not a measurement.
{"formula": "PbSnTe2", "space_group": "P4/mmm", "property": "quasiparticle band gap", "method": {"name": "G₀W₀ from HSE06 with the DFT code's correction for the incomplete basis, without phonons or spin–orbit coupling", "program": "The DFT code, with the basis correction from", "known_error": "Our tests against measurement on such crystals had an extrapolated basis in place of the DFT code's correction. We have no test from so narrow a gap in HSE06, and in our tests on nine simple compounds of Tl, Pb or Bi, G₀W₀ from r²SCAN was 0.7 eV too wide on average without spin–orbit coupling."}, "notes": ["Spin–orbit coupling on Pb, Sn and Te can narrow the gap by tenths of an eV or more where their p or d states form a band edge, above all a degenerate one."], "caution": "Some of these results are doubtful; see the notes after them.", "values": {"band_gap_eV": 0.38, "gap_type": "direct", "valence_top_at": "R", "conduction_bottom_at": "R", "least_direct_gap_eV": 0.38, "numerical_error_eV": 0.06, "quasiparticle_weight_at_valence_top": 0.76, "quasiparticle_weight_at_conduction_bottom": 0.77, "gap_between_the_same_states_in_HSE06_eV": 0.28, "gap_between_the_same_states_with_bare_exchange_eV": 3.3, "band_gap_with_spin_orbit_eV": null}, "structure": {"cell": {"a": 4.537, "c": 6.414}, "sites": [["Pb", "1a", 0, 0, 0], ["Sn", "1d", 0.5, 0.5, 0.5], ["Te", "1b", 0, 0, 0.5], ["Te", "1c", 0.5, 0.5, 0]], "relaxed_in": "r²SCAN+rVV10", "starting_structure": "an ordered model of a disordered alloy, made by putting other elements into a structure from the Materials Project or the Crystallography Open Database and relaxing it with the learned potential PET-OMat"}, "ground_state": {"method": "r²SCAN+rVV10", "program": "dft", "energy_above_hull_meV_per_atom": 8, "band_gap_eV": 0.13, "band_gap_with_spin_orbit_eV": 0.0, "magnetic_order": "none"}, "notes_on_the_results": {"notes": ["On 108 k-points, with the screening and the empty bands cut off at 100 eV, G₀W₀'s gap is an unconverged 0.23 eV between the final edge states. Extrapolating the mesh, from 64 and 108 points, changes that by 0.00 eV. The DFT code's own correction for the incomplete basis, taken from two further runs on that finer mesh, one without it and one with it and with the program's own choice of bands and screening cutoff, changes it by +0.14 eV. The numerical error is about ±0.06 eV, mostly from the basis. The basis's share of that error isn't measured for this crystal, but is taken as 40% of the correction, and at least 0.05 eV.", "A gap as narrow as HSE06's screens too strongly, and one step of GW from it is unreliable.", "The gap with spin–orbit coupling isn't given as a value. The coupling leaves r²SCAN with little or no gap.", "As is usual, this G₀W₀ takes only the self-energy's diagonal, and linearises the quasiparticle equation. The weights Z are from the runs without the basis correction.", "The DFT code gives the quasiparticle levels and their correction for the basis, and our own scripts extrapolate them in k-points and interpolate them onto a denser mesh of k-points."]}, "run_times": {"this_property": ["G₀W₀@HSE06 quasiparticle energies with their ground state (4 atoms, 64 k-points, 330 bands, 100 eV screening cutoff): 61 s on 4 vCPUs (AMD EPYC).", "G₀W₀@HSE06 quasiparticle energies with their ground state (4 atoms, 108 k-points, 330 bands, 100 eV screening cutoff): 22 s on 16 vCPUs (AMD EPYC).", "r²SCAN+rVV10 single point with band energies, 2 runs (4 atoms, 245 k-points): 6 s (bands at 2 k-points) and 7 s (bands at 24 k-points) on 4 vCPUs.", "G₀W₀@HSE06 quasiparticle energies without the basis correction, with their ground state (4 atoms, 108 k-points, 330 bands, 100 eV screening cutoff): 6.9 min on 4 vCPUs (Intel Xeon).", "G₀W₀@HSE06 quasiparticle energies with the basis correction, with their ground state (4 atoms, 108 k-points, 212 bands, 100 eV screening cutoff): 6.4 min on 4 vCPUs (Intel Xeon).", "r²SCAN single point, 2 runs (4 atoms): 3 s (256 k-points) and 4 s (64 k-points) on 4 vCPUs.", "r²SCAN single point with band energies, 4 runs (4 atoms, 245 k-points): from 4 s (bands at 4 k-points) to 7 s (bands at 2 k-points) on 4 vCPUs, summing to 23 s.", "r²SCAN+SOC single point with band energies (4 atoms, 108 k-points, with a search for the band edges over many further k-points): 11 s on 16 vCPUs (AMD EPYC).", "Together these used 69 vCPU-minutes."]}}